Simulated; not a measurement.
{"formula": "SmS", "space_group": "Fm-3m", "property": "sound speeds, the Debye temperature, and rough estimates of the thermal conductivity", "method": {"name": "Christoffel's equation for sound, starting from the crystal as relaxed in revPBE", "program": "dft", "run_in": "revPBE", "by_quantity": ["Debye temperature, longitudinal speed of sound, transverse speed of sound: revPBE, from the elastic constants"], "in_general": "The elastic constants, from strained cells in the ground state's own method, give the speeds and the Debye temperature. Cahill's model gives the conductivity of a glass, and Slack's formula a rough one for the crystal, with no scattering calculated and the anharmonicity guessed from Poisson's ratio. In our test on 51 measured crystals, with r²SCAN's elastic constants, Slack's was typically off by a factor of 2.6, either way. The ground state's own program gives the stresses. Our own scripts fit the elastic constants to them, and apply the published formulas.", "caveats": ["The ground state's runs didn't search the filling of the open d or f shell, so a state of lower energy, perhaps with a gap, may have been missed.", "Its ground states have the 4f electrons of Sm in the valence, without multiplets, so a moment is a spin moment alone. The real Sm²⁺ ion has no moment in its ground state, since its orbital moment cancels its spin. So the magnetic order here isn't real, though in our tests with r²SCAN+U it moved the gap by 0.5 eV."]}, "values": {"longitudinal_sound_speed_of_a_polycrystal_in_km/s": 4.08, "shear_sound_speed_of_a_polycrystal_in_km/s": 2.52, "Debye_mean_of_the_sound_speeds_in_km/s": 2.75, "highest_sound_speed_in_any_direction_in_km/s": 4.57, "lowest_sound_speed_in_any_direction_in_km/s": 2.19, "acoustic_impedance_of_a_polycrystal_in_MRayl": 24.3, "Debye_temperature_from_the_elastic_constants_in_K": 278, "least_lattice_thermal_conductivity_at_300_K_by_Cahill's_model_in_W/(m_K)": 0.56, "lattice_thermal_conductivity_at_300_K_by_Slack's_formula_in_W/(m_K)": null}, "structure": {"cell": {"a": 5.88}, "sites": [["Sm", "4a", 0, 0, 0], ["S", "4b", 0.5, 0.5, 0.5]], "relaxed_in": "revPBE", "starting_structure": "a measured one from the Crystallography Open Database"}, "notes_on_the_results": {"notes": ["Sound, from the elastic constants by the DFT code's revPBE: in a polycrystal 4.08 km/s lengthwise and 2.52 in shear, from a bulk modulus of 48.9 GPa, a shear modulus of 37.8 GPa and a density of 5.96 g/cm³. Its acoustic impedance is 24.3 MRayl.", "The three waves' speeds in km/s are 4.57, 2.19 and 2.19 along a. Over all directions they range from 2.19 to 4.57.", "Debye temperature: 278 K, from a mean speed of 2.75 km/s, which is over the single crystal's directions and weights the slowest waves most.", "Cahill's model gives 0.56 W/(m K) at 300 K for the conductivity that its lattice would have as a glass, which is roughly the least that it could have.", "In revPBE it is a metal, whose electrons carry and scatter heat, so Slack's estimate is left out."]}, "run_times": {"this_calculation": ["revPBE relaxation in a fixed cell for the elastic constants, 2 runs (2 atoms, 20×20×20 k-mesh, spin-polarised, 1 step): 64 to 66 s each on 16 vCPUs (Intel Xeon).", "revPBE relaxation in a fixed cell for the elastic constants (2 atoms, 20×20×20 k-mesh, spin-polarised, 1 step): 45 s on 4 vCPUs (Intel Xeon).", "Together these used 38 vCPU-minutes."]}}